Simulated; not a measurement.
{"film": "amorphous In–Ga–Zn oxide (In:Ga:Zn = 1:3:2)", "defect": "one added H", "method": "Plane-wave PAW DFT in VASP 6.6.1, with the potentials In_d, Ga_d_GW, Zn, O and H, at 450 eV, in a periodic amorphous cell of about 72 metal atoms, made self-consistent at the one k-point (¼, ¼, ¼). Each run begins with a rough one in PBEsol, which in a charged cell gives a BRMIX warning, as it starts from neutral atoms. Every run is a single point at a structure that r²SCAN relaxed in our DFT code, in a cell that a learned potential had quenched. A defect's structure is a minimum from a search about one site. It needn't be the lowest there, nor its charge the stable one. The cell has one defect for about 100 O, and a uniform background cancels any charge. Its O are matched to the perfect film's by the least movement, which also names any vacant site, and a distance from the defect is from the nearest of that site and its H. r²SCAN and LAK are meta-GGAs, and HSE06 is a screened hybrid. A quadrupole coupling, as NMR sees it, is C_Q = eQV_zz/h, where V_zz is the largest principal value in size of the electric field gradient at the nucleus, with the atoms at rest and no spin. η is that tensor's asymmetry, from 0 to 1, and near 1 the sign of C_Q means little. Q is 2.85783 for ²H, −25.58 for ¹⁷O, 772 for ¹¹⁵In, 107 for ⁷¹Ga and 122 for ⁶⁷Zn, in mb (Pyykkö, Mol. Phys. 116, 1328, 2018), the last good to 8%. The cores are frozen, so their polarisation is left out. The atoms described are any H, any hydroxyl's O, the nearest metal to any H on metal and, where electrons are trapped, the nearby metal or pair of metals whose spheres gain most s electrons in r²SCAN. Beside an H, those must also match the metals that hold the electrons in our DFT code. If that leaves no O or no metal, the most changed one is added, which is that within 4 Å whose 1s level the defect moves most, up or down. In, Ga and Zn count as bonded to O within 2.65, 2.35 and 2.5 Å, and to H within 2.45, 2.2 and 2.25, and H to O within 1.3.", "film's_making": "The film is modelled by 8 cubic, periodic and stoichiometric cells of 168 atoms, with no surface and no hydrogen of their own. A learned potential cooled each from a melt, at 10 K/ps from 1,900 to 700 K, at no pressure. r²SCAN relaxed the cells to zero pressure, though a cube keeps a shear stress of about 1 GPa, and aged them: it put a vacancy (neutral, and +2) or a proton at each O, or a hydride beside each metal atom, relaxed, undid that and relaxed again, and kept any form that was over 0.04 eV lower with no O–O or metal–metal bond. A wider search can still find lower ones. A sputtered or ALD film isn't made so, and its structure may differ.", "known_errors": "Against PySCF's r²SCAN with all electrons in 11 small molecules, the gradients at In, Ga and Zn were on average 10 to 12% too small with the usual potentials, and 2 to 4% with semicore ones, which free the next s and p shells. With either they were about 4% too small at O, and 3% too large at H. In four cells of amorphous InGaZnO₄, semicore potentials raised In's by 10%, Ga's by 9% and Zn's by 4%. No value here is corrected for that. In five defects' cells with the usual potentials, a cutoff of 600 eV or four k-points moved an element's in r²SCAN by under 1% on average. No larger cell was tried, and no second code has repeated a film.", "lab_check": "Against seven measured couplings of Zn, Ga and O in crystalline oxides and hydroxides, r²SCAN's median miss was 20%, which misses our bar of 15%, LAK's 20% and HSE06's 18%. r²SCAN's were 20 to 26% too small at three Ga, 43% at the one Zn, and up to 17% too large at three O. With semicore potentials, which we tried afterwards, its median miss was 18%. We found none at In or H, or in a film.", "series": "Quadrupole couplings: added H atoms in amorphous In–Ga–Zn oxide (In:Ga:Zn = 1:3:2)", "cell": {"name": "cell 1, site 116", "atoms_with_no_defect": "In12 Ga36 Zn24 O96", "side_Å": 12.82, "film's_density_g/cm³": 5.48}, "charge": "+1", "hydrogen_is": "a hydroxyl", "atoms_within_4_Å_of_the_defect_or_described_below,_by_their_numbers_in_this_cell,_xyz_in_Å": "H 168: 0.00 0.00 0.00; O 137: 0.40 0.83 0.38; O 106: -1.01 -1.26 -0.10; Zn 59: -2.38 0.06 -0.03; Ga 21: 1.79 0.56 1.55; O 103: -0.14 1.20 -2.22; In 4: 1.38 2.12 -1.05; Zn 58: -0.90 -2.34 -1.75; In 1: -0.91 -2.51 1.54; O 98: 2.06 -1.12 2.13; O 141: -2.70 1.55 -1.08; Ga 12: 0.87 0.05 -3.23; O 164: 3.01 1.59 0.57; O 142: 2.37 0.82 -2.47; O 116: 1.35 1.86 2.77; O 105: -0.10 -1.53 -3.31; Ga 24: -1.79 1.83 -2.64; O 151: -3.55 -0.30 1.47", "nuclei": [{"nucleus": "²H of atom 168", "is": "a hydroxyl's H", "neighbours_(and_how_many_O_each_metal_has)": "nearest O at 0.997 and 1.62 Å; its O has Ga at 1.84 Å (4 O), In at 2.17 Å (6 O)", "C_Q_MHz": {"r²SCAN": 0.196, "LAK": 0.194, "HSE06": 0.196}, "η": {"r²SCAN": 0.05, "LAK": 0.05, "HSE06": 0.05}}, {"nucleus": "¹⁷O of atom 137", "is": "a hydroxyl's O", "neighbours_(and_how_many_O_each_metal_has)": "Ga at 1.84 Å (4 O), In at 2.17 Å (6 O); H at 0.997 Å", "from_the_defect_Å": 1.0, "in_the_perfect_film": "Ga at 1.81 Å (4 O), Zn at 2.01 Å (4 O), In at 2.17 Å (6 O)", "moved_from_there_Å": 0.59, "in_the_perfect_film_in_r²SCAN": {"C_Q_MHz": 4.86, "η": 0.29}, "C_Q_MHz": {"r²SCAN": -4.54, "LAK": -4.59, "HSE06": -4.65}, "η": {"r²SCAN": 0.87, "LAK": 0.75, "HSE06": 0.9}}, {"nucleus": "⁶⁷Zn of atom 59", "is": "the most changed metal within 4 Å", "neighbours": "O at 1.85, 1.90 and 1.93 Å; nearest metal Ga at 3.11 Å", "from_the_defect_Å": 2.38, "in_the_perfect_film": "O at 1.92, 1.92, 2.01 and 2.20 Å; nearest metal Ga at 3.13 Å", "moved_from_there_Å": 0.82, "in_the_perfect_film_in_r²SCAN": {"C_Q_MHz": 27.6, "η": 0.85}, "C_Q_MHz": {"r²SCAN": 51.7, "LAK": 52.7, "HSE06": 52.5}, "η": {"r²SCAN": 0.36, "LAK": 0.34, "HSE06": 0.38}}], "other_atoms_within_4_Å": {"columns": "the atom (and its neighbours), its distance from the defect in Å, C_Q in MHz in the perfect film in r²SCAN, the same here in r²SCAN, LAK and HSE06, and η here in r²SCAN", "rows": ["O 106 (InZn2) 1.62 5.28 3.90 3.70 4.03 0.72", "Ga 21 (4 O) 2.43 -21.7 -15.5 -15.6 -16.5 0.40", "O 103 (InGa2) 2.53 4.35 4.53 4.16 4.77 0.23", "In 4 (6 O) 2.74 199 -208 -204 -217 0.66", "Zn 58 (4 O) 3.06 15.2 -13.4 -13.5 -13.7 0.72", "In 1 (4 O) 3.08 -278 -210 -207 -223 0.62", "O 98 (Ga2Zn) 3.17 5.24 5.14 4.78 5.35 0.44", "O 141 (InGaZn) 3.29 5.43 5.39 4.93 5.65 0.34", "Ga 12 (4 O) 3.34 -22.0 -20.6 -20.7 -21.6 0.87", "O 164 (InGa2Zn) 3.46 1.93 1.62 1.51 1.77 0.33", "O 142 (In2Ga) 3.53 5.20 5.20 4.76 5.49 0.34", "O 116 (InGa2, was InGa3) 3.60 2.35 4.21 3.92 4.38 0.51", "O 105 (Ga2Zn) 3.64 5.51 5.59 5.21 5.78 0.57", "Ga 24 (4 O) 3.67 11.2 9.8 9.8 10.1 0.20", "O 151 (Ga2Zn) 3.85 5.68 5.37 5.02 5.60 0.55"]}, "run_times": ["r²SCAN ground state, with core levels and field gradients, in VASP, 2 runs (168 to 169 atoms): 724 to 764 s each on 16 vCPUs (AMD EPYC, Intel Xeon).", "LAK ground state, with core levels and field gradients, in VASP (169 atoms): 1,149 s on 16 vCPUs (AMD EPYC).", "HSE06 ground state, with core levels and field gradients, in VASP (169 atoms): 3,413 s on 16 vCPUs (AMD EPYC)."]}